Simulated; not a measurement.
{"formula": "Eu2Ge", "space_group": "Pnma", "property": "surface energy and work function", "of": {"face": "(1 0 0)", "termination": "Eu, with Eu at 1.36 Å beneath it as cut"}, "method": {"name": "r²SCAN on a slab", "program": "dft", "known_error": "In our r²SCAN tests on four faces of Fe and Ni, work functions were 0.25 to 1.0 eV too low, and Fe's mean surface energy matched measurement; other magnets' are untested."}, "notes": ["The slab was started in the crystal's magnetic order, and no other was tried at the face.", "The surface stress is rough: in our test on one face of a metal, it went from 0.8 to 1.9 N/m with the mesh and the thickness.", "The moments are sizes, for each element's outermost atoms, however deep those lie. Each is within a sphere whose radius is about 0.4 of its atom's shortest bond, so a change in that bond at the face changes the value by that alone.", "The cut isn't flat, but goes round some atoms.", "The cut breaks 21.5 Eu–Eu (3.63 to 4.07 Å) and 17.2 Eu–Ge (3.13 to 3.64 Å) bonds per nm², for the two new faces together.", "The slab is bare and stoichiometric. A learned potential (PET-OMat) chose its cut and starting positions, from which r²SCAN relaxed it. A reconstruction may have been missed, and no other thickness was tried.", "The remaining notes are on the crystal's structure and ground state.", "r²SCAN puts Eu's filled 4f levels too high, which narrows the gap of a compound of divalent Eu or closes it, and its volume can be 5% too small.", "r²SCAN can choose the wrong magnetic order in a metal."], "values": {"surface_energy_J_per_m2": 0.8, "work_function_eV": 2.53, "tensile_surface_stress_averaged_over_directions_N_per_m": 1.1, "outer_atoms_move_out_from_slab_middle_A": {"Eu": -0.3}, "moment_within_spheres_of_topmost_atoms_μB": {"Eu": 6.95}, "their_moment_within_spheres_in_the_crystal_μB": {"Eu": 6.89}}, "structure": {"cell": {"a": 7.693, "b": 4.928, "c": 9.433}, "sites": [["Eu", "4c", 0.0249, 0.25, 0.1787], ["Eu", "4c", 0.1522, 0.25, 0.5765], ["Ge", "4c", 0.2467, 0.25, 0.8922]], "relaxed_in": "r²SCAN", "starting_structure": "a measured one from the Crystallography Open Database", "slab": {"atoms": 24, "thickness_A": 15.4, "surface_cell": {"a": 4.93, "b": 9.43, "gamma": 90.0}}}, "ground_state": {"method": "r²SCAN", "program": "dft", "energy_above_hull_meV_per_atom": 0, "magnetic_order": "ferromagnetic"}, "notes_on_the_results": {"notes": ["Another cut of this face gives 0.74 J/m²."]}, "run_times": {"this_property": ["The learned potential PET-OMat, first guess at the structure, which DFT may not use (12 atoms): 13 s on 4 vCPUs (AMD EPYC).", "The learned potential PET-OMat, screening and relaxations of candidate slabs, 3 runs (at most 96 atoms): from 35 s (1 face) to 3.7 min (13 faces) on 16 vCPUs, summing to 5.0 min.", "r²SCAN relaxation in a fixed cell, 4 runs (24 atoms, spin-polarised, cell with vacuum): from 2.1 min (24 k-points, 5 steps) to 3.2 min (32 k-points, 5 steps) on 16 vCPUs (Intel Xeon), summing to 11 min.", "r²SCAN single point, 7 runs (spin-polarised): from 75 s (12 atoms, 616 k-points) to 6.0 min (24 atoms, 88 k-points, cell with vacuum) on 16 vCPUs (Intel Xeon), summing to 20 min.", "Together these used 9.6 vCPU-hours.", "These runs were for 4 cuts of its faces together."]}}